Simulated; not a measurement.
{"formula": "Na3LiMn2O6", "space_group": "C2/m", "property": "magnetic ground state among collinear orders", "method": {"name": "r²SCAN+U (U = 1.7 eV on Mn)", "program": "dft", "known_error": "On oxides and halides with a U in our tests, it told rightly whether a magnet has a net moment or is an antiferromagnet in 158 of 184, missed measured ordered moments by 0.3 μB on average, and gave an order to 10 of 11 that really have none. Its competing phases and elements may have used any of our builds. Put on one zero, their energies agreed within 0.13 meV per atom in nine of ten, but about one magnetic run in fifty ended in another state."}, "notes": ["The moments are spins alone, and a site's is that within a sphere whose radius is about 0.4 of its atom's shortest bond.", "In our tests on oxides, the gap in r²SCAN with a U missed measured ones by 0.5 eV on average, and was about as often too wide as too narrow."], "caution": "Some of these results are doubtful; see the notes after them.", "structure": {"cell": {"a": 5.157, "b": 8.952, "c": 5.352, "beta": 106.49}, "sites": [["Na", "2a", 0, 0, 0], ["Na", "4h", 0, 0.1561, 0.5], ["Li", "2d", 0, 0.5, 0.5], ["Mn", "4g", 0, 0.3327, 0], ["O", "4i", 0.3227, 0, 0.7838], ["O", "8j", 0.2504, 0.3132, 0.7961]], "relaxed_in": "r²SCAN+U (U = 1.7 eV on Mn)", "starting_structure": "a calculated one from the Open Quantum Materials Database"}, "values": {"magnetic_order": "antiferromagnetic", "kind_of_order_is_decided_in_this_method": true, "net_moment_μB_per_formula_unit": 0.0, "site_moments_μB": {"Mn": [2.66, -2.66]}, "list_of_orders": [{"order": "the ground state's order (spins opposed in all of the Mn–Mn pairs at 2.97 Å, all at 2.99 Å and none at 5.36 Å)", "energy_meV_per_magnetic_atom": -11.0}, {"order": "spins opposed in all of the Mn–Mn pairs at 2.97 Å, all at 2.99 Å and all at 5.36 Å", "energy_meV_per_magnetic_atom": -10.9}, {"order": "spins opposed in all of the Mn–Mn pairs at 2.97 Å, none at 2.99 Å and all at 5.36 Å", "energy_meV_per_magnetic_atom": -7.4}, {"order": "spins opposed in all of the Mn–Mn pairs at 2.97 Å, none at 2.99 Å and none at 5.36 Å", "energy_meV_per_magnetic_atom": -6.9}, {"order": "parallel spins", "energy_meV_per_magnetic_atom": 0}]}, "ground_state": {"method": "r²SCAN+U", "program": "dft", "energy_above_hull_meV_per_atom": 47}, "notes_on_the_results": {"notes": ["By their coarse meshes of k-points, the list's energies can be several meV off.", "The crystal lies 47 meV per atom above another structure of this formula, one from Alexandria in space group C2/m too but with its atoms arranged differently.", "Spins are opposed in all of the Mn–Mn pairs at 2.97 Å and in all at 2.99 Å. The spins form alternating (010) layers, 1.5 to 3.0 Å apart.", "This is the lowest state found from 13 collinear starts. The list's distances and energies, per Mn, are from rougher runs with fewer k-points, on the structure relaxed from parallel spins. With the two compared states relaxed and with the full k-points, this state lies 11.7 meV per Mn below parallel spins. The list leaves out further states, from −3.3 up."]}}